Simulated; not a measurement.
{"formula": "C9H20ClO3PV", "space_group": "P-1", "property": "Bader charges", "method": {"name": "r²SCAN+rVV10, with Bader's analysis of the density", "program": "our DFT code", "known_error": "In our tests on over 100 crystals, our DFT code's and VASP's mean charges of an element differed by 0.01 e in the median, and by about 0.3 e at most, in perchlorates, where our DFT code's match a calculation with all the electrons."}, "notes": ["Sites are numbered by element in the order of the structure's list, and are given only where an element's atoms differ by 0.05 e or more.", "A Bader charge is not an oxidation state: in a salt it's usually smaller, and in an alloy it also counts how the atoms share the space.", "Our own script averages the atoms' charges, and gives any maximum of the density on a bond between two like atoms of a non-metal or metalloid to those atoms.", "The remaining notes are on the crystal's structure and ground state.", "Without a U, the gap in r²SCAN+rVV10 of a compound with moments on an open d shell can be several times too narrow.", "r²SCAN+rVV10 can choose the wrong magnetic order, or give one to a crystal that really has none."], "caution": "The crystal's structure or ground state is in some doubt; see the notes after the results.", "structure": {"cell": {"a": 8.308, "b": 8.732, "c": 10.022, "alpha": 118.86, "beta": 100.99, "gamma": 92.31}, "sites": [["V", "2i", 0.1165, 0.0024, 0.1473], ["H", "2i", 0.0037, 0.6431, 0.264], ["H", "2i", 0.051, 0.3919, 1.0063], ["H", "2i", 0.1067, 0.4352, 0.6416], ["H", "2i", 0.1738, 0.52, 0.8458], ["H", "2i", 0.1073, 0.7223, 0.6382], ["H", "2i", 0.1892, 0.4359, 0.1832], ["H", "2i", 0.1776, 0.8343, 0.4468], ["H", "2i", 0.1989, 0.1672, 0.571], ["H", "2i", 0.2608, 0.4875, 1.0518], ["H", "2i", 0.2438, 0.8051, 0.8252], ["H", "2i", 0.3077, 0.6631, 0.653], ["H", "2i", 0.3633, 0.7481, 0.4718], ["H", "2i", 0.3707, -0.0335, 0.5048], ["H", "2i", 0.4299, 0.2889, 0.1817], ["H", "2i", 0.4392, 0.399, 0.6886], ["H", "2i", 0.4469, 0.4302, 0.8773], ["H", "2i", 0.4337, -0.022, 0.7601], ["H", "2i", 0.4174, 0.071, 1.0275], ["H", "2i", 0.4913, 0.251, 1.0092], ["H", "2i", 0.4966, 0.2327, 0.7323], ["C", "2i", 0.1199, 0.4005, 0.7337], ["C", "2i", 0.1787, 0.3931, 1.0595], ["C", "2i", 0.2302, 0.256, 0.6987], ["C", "2i", 0.2252, 0.2084, 0.9833], ["C", "2i", 0.2368, 0.7712, 0.7039], ["C", "2i", 0.304, 0.8665, 0.5181], ["C", "2i", 0.3057, 0.9264, 0.6894], ["C", "2i", 0.4023, 0.2053, 1.0547], ["C", "2i", 0.4145, 0.3322, 0.7524], ["P", "2i", 0.184, 0.1054, 0.7665], ["O", "2i", 0.0024, 0.9679, 0.2905], ["O", "2i", 0.1083, 0.0933, 0.9976], ["O", "2i", 0.239, 0.8595, 0.1008], ["Cl", "2i", 0.2564, 0.2659, 0.3628]], "relaxed_in": "r²SCAN+rVV10", "starting_structure": "a measured one from the Crystallography Open Database"}, "values": {"mean_charges_e": {"V": 2.03, "H": 0.04, "C": -0.16, "P": 2.9, "O": -1.17, "Cl": -0.67}, "charges_of_unlike_sites_e": {"H1": 0.02, "H2": 0.03, "H3": 0.04, "H4": 0.03, "H5": 0.03, "H6": 0.06, "H7": 0.03, "H8": 0.09, "H9": 0.03, "H10": 0.03, "H11": 0.03, "H12": 0.03, "H13": 0.02, "H14": 0.06, "H15": 0.04, "H16": -0.01, "H17": 0.06, "H18": 0.03, "H19": 0.03, "H20": 0.03, "C1": -0.02, "C2": -0.03, "C3": -0.65, "C4": -0.04, "C5": -0.03, "C6": -0.02, "C7": -0.61, "C8": -0.04, "C9": -0.02, "O1": -1.47, "O2": -1.17, "O3": -0.86}, "mean_basin_volumes_Å3": {"V": 8.4, "H": 6.3, "C": 9.2, "P": 5.7, "O": 16.1, "Cl": 34.1}}, "ground_state": {"method": "r²SCAN+rVV10", "program": "our DFT code", "energy_above_hull_meV_per_atom": 85, "magnetic_order": "ferromagnetic", "kind_of_order_is_decided_in_this_method": false}, "notes_on_the_results": {"notes": ["The remaining notes are on the crystal's structure and ground state.", "The crystal's relaxation moved far from the starting structure.", "Its volume ends 8% smaller than in the measured structure from which it began. The calculation leaves out thermal and zero-point expansion.", "The magnetic order is undecided, since the lowest states are too close to rank with confidence."]}, "run_times": {"this_property": ["Our DFT code, r²SCAN+rVV10 single point with Bader charges (70 atoms, 96 k-points, spin-polarised): 76 s on 16 vCPUs (AMD EPYC)."]}}